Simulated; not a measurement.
{"formula": "Na2U2O7", "space_group": "C2/m", "property": "phonon spectrum", "method": {"name": "harmonic phonons by finite displacements in r²SCAN", "program": "Our DFT code for the forces and phonopy 4.13 for the dynamical matrices, with our own scripts for the force constants, their interpolation and the sums", "known_error": "In our tests of r²SCAN, 11 of 136 crystals with a measured structure had an imaginary mode, and in 7 crystals whose lowest mode was at 20i to 73i cm⁻¹, VASP's lay within 9 cm⁻¹ of it. Those tests had phonopy's usual interpolation, and not this one, which hasn't been tested against measurement. It's least sure for the softest sound waves, which it can make too stiff or too soft, above all in layers, chains or molecules."}, "notes": ["The force constants are from frozen waves at 6 distinct wavevectors, on a superlattice that is at least 13 Å across.", "The LO–TO splitting is from Born charges and ε∞ found by perturbation theory in our DFT code with r²SCAN.", "The optical frequencies at Γ are without the shift of the longitudinal modes.", "The zone's boundary is listed only where a wave doubles the cell.", "A negative frequency is an imaginary one.", "Wavevectors q are in the reciprocal axes of the conventional cell.", "The vibrations are calculated without spin–orbit coupling, which can shift them with such heavy atoms.", "The remaining notes are on the crystal's structure and ground state.", "Where empty 5f levels set the gap, that in r²SCAN can be far narrower than a hybrid functional's, and we haven't tested it against measurement.", "With spin–orbit coupling a gap in r²SCAN is usually too narrow, so it needn't be nearer the real one than the gap without."], "caution": "Some of these results are doubtful; see the notes after them.", "values": {"has_imaginary_modes": true, "most_imaginary_frequency_cm-1": -28, "most_imaginary_at": "q = (1, 0, 1/2)", "highest_frequency_cm-1": 889, "optical_frequencies_at_gamma_cm-1": [-5, 6, 53, 70, 87, 88, 88, 92, 102, 120, 124, 125, 131, 137, 138, 141, 144, 155, 156, 166, 169, 172, 185, 187, 198, 198, 218, 227, 232, 233, 251, 256, 262, 271, 276, 277, 291, 294, 295, 302, 308, 318, 323, 323, 336, 338, 360, 375, 404, 419, 447, 536, 537, 556, 568, 738, 756, 757, 775, 776, 776, 802, 823], "highest_longitudinal_frequency_at_gamma_cm-1": 885, "frequencies_at_zone_boundary_cm-1": {"q = (1, 0, 1/2)": [-28, 7, 40, 47, 53, 55, 69, 83, 91, 91, 100, 101, 119, 123, 126, 130, 135, 136, 142, 146, 146, 161, 167, 167, 171, 177, 187, 201, 219, 229, 231, 241, 243, 249, 251, 259, 264, 266, 266, 279, 286, 287, 305, 305, 333, 339, 340, 341, 346, 353, 379, 416, 447, 474, 536, 559, 572, 595, 733, 748, 759, 773, 776, 788, 817, 850], "q = (1/2, 1/2, 0)": [-17, 17, 43, 44, 61, 61, 81, 84, 90, 95, 101, 104, 110, 116, 123, 132, 136, 137, 141, 145, 148, 153, 162, 169, 171, 187, 196, 209, 210, 211, 229, 234, 245, 251, 267, 267, 278, 282, 283, 284, 289, 303, 314, 315, 317, 318, 329, 336, 343, 348, 383, 385, 478, 480, 528, 534, 580, 585, 749, 750, 768, 770, 776, 776, 817, 842], "q = (1, 0, 0)": [-10, 14, 39, 42, 60, 61, 76, 77, 89, 93, 95, 103, 108, 110, 120, 123, 127, 133, 137, 151, 154, 161, 169, 174, 183, 185, 196, 198, 202, 234, 235, 243, 245, 250, 250, 264, 268, 273, 281, 282, 290, 295, 304, 307, 322, 328, 329, 331, 331, 355, 380, 404, 419, 447, 536, 561, 580, 600, 746, 750, 757, 774, 777, 777, 791, 887], "q = (1/2, 1/2, 1/2)": [-2, 14, 50, 53, 62, 64, 66, 74, 84, 91, 101, 114, 116, 128, 130, 133, 135, 138, 144, 145, 147, 153, 160, 171, 172, 182, 192, 203, 210, 216, 224, 226, 240, 253, 261, 264, 269, 271, 274, 276, 281, 285, 304, 309, 332, 335, 343, 347, 361, 362, 394, 400, 464, 468, 517, 545, 578, 620, 735, 748, 757, 768, 781, 781, 816, 834], "q = (0, 0, 1/2)": [10, 26, 51, 53, 56, 62, 78, 87, 90, 97, 110, 110, 115, 123, 124, 129, 134, 137, 139, 141, 152, 155, 162, 167, 175, 178, 187, 199, 212, 222, 223, 226, 226, 243, 247, 250, 265, 271, 277, 280, 295, 297, 297, 312, 333, 334, 340, 347, 356, 359, 380, 416, 458, 475, 536, 568, 589, 591, 725, 759, 771, 773, 774, 785, 807, 824]}, "dispersion_cm-1": {"(ζ, 0, 0)": {"ζ = 0": [0, 0, 0, 5, 23, 53, 70, 87, 88, 88, 92, 102, 121, 125, 129, 131, 137, 138, 143, 155, 156, 163, 166, 169, 172, 187, 197, 198, 198, 219, 232, 233, 239, 253, 256, 262, 271, 276, 277, 292, 294, 295, 302, 308, 318, 323, 324, 336, 338, 360, 375, 404, 419, 447, 537, 537, 556, 568, 742, 756, 775, 776, 776, 795, 823, 886], "ζ = 1/2*": [-5, 21, 26, 29, 43, 57, 74, 76, 89, 91, 94, 101, 116, 117, 125, 128, 135, 138, 142, 145, 156, 164, 169, 172, 176, 184, 197, 200, 206, 219, 235, 237, 239, 251, 256, 265, 269, 274, 279, 287, 291, 295, 302, 309, 322, 323, 326, 334, 336, 357, 377, 404, 419, 447, 537, 548, 568, 582, 744, 756, 762, 775, 777, 786, 808, 889], "ζ = 1": [-10, 14, 39, 42, 60, 61, 76, 77, 89, 93, 95, 103, 108, 110, 120, 123, 127, 133, 137, 151, 154, 161, 169, 174, 183, 185, 196, 198, 202, 234, 235, 243, 245, 250, 250, 264, 268, 273, 281, 282, 290, 295, 304, 307, 322, 328, 329, 331, 331, 355, 380, 404, 419, 447, 536, 561, 580, 600, 746, 750, 757, 774, 777, 777, 791, 887]}, "(0, ζ, 0)": {"ζ = 0": [-5, 0, 0, 0, 27, 59, 77, 87, 88, 88, 102, 109, 119, 124, 125, 132, 137, 138, 141, 144, 155, 156, 166, 169, 172, 185, 187, 198, 218, 227, 231, 232, 233, 251, 256, 271, 276, 277, 291, 291, 294, 301, 302, 308, 318, 323, 323, 336, 340, 360, 375, 404, 447, 509, 536, 556, 568, 618, 738, 756, 757, 776, 776, 778, 802, 823], "ζ = 1/2*": [-14, 21, 39, 49, 55, 63, 77, 84, 91, 96, 97, 108, 109, 117, 124, 130, 136, 138, 140, 142, 149, 154, 164, 165, 170, 190, 192, 204, 215, 219, 231, 233, 242, 244, 266, 266, 278, 282, 282, 286, 295, 298, 311, 315, 317, 319, 330, 336, 343, 349, 382, 386, 478, 478, 503, 558, 583, 609, 747, 757, 758, 771, 771, 775, 794, 856], "ζ = 2/3*": [-14, 15, 52, 52, 54, 63, 72, 86, 93, 93, 97, 99, 115, 117, 119, 133, 134, 136, 138, 138, 153, 158, 158, 167, 178, 184, 197, 199, 215, 224, 231, 235, 242, 246, 263, 268, 277, 279, 282, 286, 286, 298, 311, 313, 315, 324, 331, 334, 341, 349, 381, 390, 462, 465, 509, 560, 585, 604, 749, 755, 758, 771, 774, 774, 790, 870], "ζ = 1": [-10, 14, 39, 42, 60, 61, 76, 77, 89, 93, 95, 103, 108, 110, 120, 123, 127, 133, 137, 151, 154, 161, 169, 174, 183, 185, 196, 198, 202, 234, 235, 243, 245, 250, 250, 264, 268, 273, 281, 282, 290, 295, 304, 307, 322, 328, 329, 331, 331, 355, 380, 404, 419, 447, 536, 561, 580, 600, 746, 750, 757, 774, 777, 777, 791, 887]}, "(0, 0, ζ)": {"ζ = 0": [0, 0, 0, 5, 29, 53, 70, 87, 88, 88, 92, 102, 120, 125, 125, 131, 137, 138, 141, 145, 155, 156, 166, 169, 173, 187, 187, 198, 198, 221, 229, 232, 233, 251, 256, 262, 273, 276, 277, 294, 295, 299, 302, 308, 318, 323, 334, 338, 347, 360, 404, 419, 447, 473, 537, 556, 568, 616, 738, 756, 775, 776, 776, 778, 805, 823], "ζ = 1/4*": [11, 25, 32, 33, 66, 68, 70, 74, 90, 90, 95, 105, 117, 124, 124, 127, 136, 141, 143, 144, 151, 152, 163, 170, 183, 189, 190, 191, 203, 213, 222, 230, 236, 244, 254, 261, 264, 274, 278, 285, 295, 296, 301, 312, 325, 330, 338, 344, 348, 360, 397, 410, 464, 465, 537, 568, 568, 609, 731, 758, 774, 774, 774, 783, 806, 823], "ζ = 1/2": [10, 26, 51, 53, 56, 62, 78, 87, 90, 97, 110, 110, 115, 123, 124, 129, 134, 137, 139, 141, 152, 155, 162, 167, 175, 178, 187, 199, 212, 222, 223, 226, 226, 243, 247, 250, 265, 271, 277, 280, 295, 297, 297, 312, 333, 334, 340, 347, 356, 359, 380, 416, 458, 475, 536, 568, 589, 591, 725, 759, 771, 773, 774, 785, 807, 824]}}, "density_of_states": {"bin_width_cm-1": 50, "percent_of_modes": [4, 11, 14, 11, 10, 13, 10, 4, 2, 2, 2, 3, 1, 0, 2, 8, 2, 1], "percent_imaginary": 1.3}, "mean_frequency_cm-1": null, "zero_point_energy_meV_per_atom": null, "vibrational_entropy_J_per_K_mol_atoms": null, "isochoric_heat_capacity_J_per_K_mol_atoms": null}, "structure": {"cell": {"a": 12.806, "b": 7.805, "c": 6.902, "beta": 111.62}, "sites": [["Na", "2a", 0, 0, 0], ["Na", "2b", 0, 0.5, 0], ["Na", "4h", 0, 0.2455, 0.5], ["U", "4e", 0.25, 0.25, 0], ["U", "4i", 0.2593, 0, 0.5426], ["O", "4i", 0.1053, 0, 0.4488], ["O", "4i", 0.289, 0, 0.8986], ["O", "4i", 0.4148, 0, 0.6321], ["O", "8j", 0.0953, 0.2099, 0.89], ["O", "8j", 0.2431, 0.2958, 0.6811]], "relaxed_in": "r²SCAN", "starting_structure": "a calculated one from the Materials Project"}, "ground_state": {"method": "r²SCAN", "program": "our DFT code", "energy_above_hull_meV_per_atom": 0, "magnetic_order": "none"}, "notes_on_the_results": {"notes": ["For the interpolation, each force constant, apart from the dipoles' part, which is summed by Ewald's method, is shared among its pair's periodic images, with weights that fall as the seventh power of their distance, and the shares are then adjusted to meet Born and Huang's conditions of rotational invariance and zero stress. That leaves the modes at the superlattice's own wavevectors as they were calculated.", "There are imaginary modes at 5 of the 6 wavevectors that were calculated. The lowest calculated mode is 28i cm⁻¹ at q = (1, 0, 1/2). It has 85% of its kinetic energy on Na and 15% on O, and moves the atoms mostly along b. Na moves furthest. So the crystal would distort at 0 K, unless zero-point motion prevents it. Heat can make such a structure stable, which harmonic phonons can't show.", "The sums over the modes don't count as values, since they need every mode to be real. With every imaginary mode, which is 1.3% of all, taken as a real one of the same size, the sums over the zone give a mean frequency of 298 cm⁻¹, a zero-point energy of 55.4 meV per atom, and at 298 K an entropy of 26.7 and a heat capacity of 20.3 J/(K·mol of atoms). The lowest gap in the spectrum runs from 364 to 375 cm⁻¹.", "The dispersion's lines are in the reciprocal axes of the conventional cell, and run from Γ up to the wave that doubles the primitive cell. A point with * is interpolated, which is least sure for the lowest branches, and can make a real mode imaginary, or an imaginary one real. At ζ = 0 the longitudinal modes have their shift for that direction."]}, "run_times": {"this_property": ["Our DFT code, r²SCAN single point, 176 runs: from 12 s (22 atoms, 96 k-points) to 56 s (44 atoms, 48 k-points) on 16 vCPUs (AMD EPYC), summing to 1.8 h.", "Our DFT code, r²SCAN DFPT permittivity and Born charges with their ground state (22 atoms, 60 k-points, 72-point k-mesh for the field's response in a reduced basis): 8.8 min on 4 vCPUs (AMD EPYC 9R45).", "phonopy, phonon spectrum and thermal properties from given force constants (22 atoms): 19 s on 4 vCPUs (Intel Xeon).", "phonopy, phonon spectrum and thermal properties from given force constants (22 atoms): 65 s on 1 vCPU (Intel Xeon).", "phonopy, phonon density of states from given force constants (22 atoms): 20 s on 1 vCPU (Intel Xeon).", "phonopy, phonon dispersion from given force constants (22 atoms): 1 s on 1 vCPU (Intel Xeon).", "Together these used 30 vCPU-hours."]}}